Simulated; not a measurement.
{"formula": "Bi2O2(SO4)", "space_group": "C2/c", "property": "shifts of the vibrations at Γ with pressure", "method": {"name": "harmonic modes at Γ, from force constants by perturbation theory in r²SCAN, in cells with 2% less and more volume, with the shape and atoms relaxed", "program": "The DFT code, with our own scripts for the modes and their slopes", "known_error": "In our tests on 14 insulators without moments, half of 62 measured slopes, all under 10 cm⁻¹ per GPa, were met within 0.4, and nine in ten within 1.1."}, "notes": ["A Grüneisen parameter is −d ln ν/d ln V, and a slope is that times the frequency over the bulk modulus, both at zero pressure and 0 K.", "In our tests, two codes' Grüneisen parameters differed by up to 0.15 for lines above 170 cm⁻¹, and mostly by up to 0.4 for those from 90 to 150, and none under 90 was compared. For a line near 90 cm⁻¹ that pressure softens fast, they were −5.9 and −4.4.", "Polar modes are taken at their transverse frequencies.", "The cell's angles change too, so the axes' changes needn't add up to the volume's.", "The vibrations are calculated without spin–orbit coupling, which can shift them with such heavy atoms.", "The remaining notes are on the crystal's structure and ground state.", "With spin–orbit coupling a gap in r²SCAN is usually too narrow, so it needn't be nearer the real one than the gap without."], "structure": {"cell": {"a": 14.227, "b": 4.229, "c": 8.191, "beta": 106.66}, "sites": [["Bi", "8f", 0.1678, -0.0115, 0.0833], ["S", "4e", 0, 0.4499, 0.25], ["O", "8f", 0.0084, 0.246, 0.4006], ["O", "8f", 0.09, 0.3561, 0.7826], ["O", "8f", 0.248, 0.4735, 0.622]], "relaxed_in": "r²SCAN", "starting_structure": "a calculated one from the Open Quantum Materials Database"}, "values": {"highest_mode_slope_cm-1_per_GPa": 6.4, "highest_mode_gruneisen_parameter": 0.52, "least_gruneisen_parameter_of_modes_from_50_cm-1": null, "modes": [{"frequency_cm-1": 64, "symmetry": "Bu", "allowed_in": "infrared", "gruneisen_parameter": null, "slope_cm-1_per_GPa": null, "kinetic_energy_and_motion": "Bi 78%, O 16%"}, {"frequency_cm-1": 64, "symmetry": "Ag", "allowed_in": "Raman", "gruneisen_parameter": 1.9, "slope_cm-1_per_GPa": 1.4, "kinetic_energy_and_motion": "Bi 100%"}, {"frequency_cm-1": 67, "symmetry": "Au", "allowed_in": "infrared", "gruneisen_parameter": 1.7, "slope_cm-1_per_GPa": 1.3, "kinetic_energy_and_motion": "Bi 92%"}, {"frequency_cm-1": 71, "symmetry": "Bg", "allowed_in": "Raman", "gruneisen_parameter": 0.7, "slope_cm-1_per_GPa": 0.5, "kinetic_energy_and_motion": "Bi 92%"}, {"frequency_cm-1": 75, "symmetry": "Ag", "allowed_in": "Raman", "gruneisen_parameter": 1.7, "slope_cm-1_per_GPa": 1.4, "kinetic_energy_and_motion": "Bi 97%"}, {"frequency_cm-1": 79, "symmetry": "Bg", "allowed_in": "Raman", "gruneisen_parameter": null, "slope_cm-1_per_GPa": null, "kinetic_energy_and_motion": "Bi 99%"}, {"frequency_cm-1": 88, "symmetry": "Bu", "allowed_in": "infrared", "gruneisen_parameter": 3.3, "slope_cm-1_per_GPa": 3.2, "kinetic_energy_and_motion": "O 43%, Bi 41%, S 16%; shifts SO₄ groups"}, {"frequency_cm-1": 98, "symmetry": "Au", "allowed_in": "infrared", "gruneisen_parameter": 0.9, "slope_cm-1_per_GPa": 0.9, "kinetic_energy_and_motion": "O 54%, Bi 26%, S 20%; shifts SO₄ groups"}, {"frequency_cm-1": 119, "symmetry": "Bg", "allowed_in": "Raman", "gruneisen_parameter": null, "slope_cm-1_per_GPa": null, "kinetic_energy_and_motion": "O 70%, S 24%; shifts SO₄ groups"}, {"frequency_cm-1": 119, "symmetry": "Bu", "allowed_in": "infrared", "gruneisen_parameter": 3.0, "slope_cm-1_per_GPa": 3.9, "kinetic_energy_and_motion": "O 60%, S 21%, Bi 19%; shifts SO₄ groups"}, {"frequency_cm-1": 134, "symmetry": "Bu", "allowed_in": "infrared", "gruneisen_parameter": 0.4, "slope_cm-1_per_GPa": 0.5, "kinetic_energy_and_motion": "O 94%; turns SO₄ groups"}, {"frequency_cm-1": 137, "symmetry": "Ag", "allowed_in": "Raman", "gruneisen_parameter": null, "slope_cm-1_per_GPa": null, "kinetic_energy_and_motion": "O 85%"}, {"frequency_cm-1": 139, "symmetry": "Bg", "allowed_in": "Raman", "gruneisen_parameter": 2.0, "slope_cm-1_per_GPa": 3.1, "kinetic_energy_and_motion": "O 79%"}, {"frequency_cm-1": 142, "symmetry": "Bg", "allowed_in": "Raman", "gruneisen_parameter": 0.6, "slope_cm-1_per_GPa": 0.9, "kinetic_energy_and_motion": "Bi 90%"}, {"frequency_cm-1": 145, "symmetry": "Au", "allowed_in": "infrared", "gruneisen_parameter": 1.9, "slope_cm-1_per_GPa": 3.1, "kinetic_energy_and_motion": "Bi 96%"}, {"frequency_cm-1": 148, "symmetry": "Ag", "allowed_in": "Raman", "gruneisen_parameter": 1.6, "slope_cm-1_per_GPa": 2.6, "kinetic_energy_and_motion": "Bi 66%, O 29%"}, {"frequency_cm-1": 157, "symmetry": "Au", "allowed_in": "infrared", "gruneisen_parameter": null, "slope_cm-1_per_GPa": null, "kinetic_energy_and_motion": "O 99%; turns SO₄ groups"}, {"frequency_cm-1": 159, "symmetry": "Bg", "allowed_in": "Raman", "gruneisen_parameter": 1.3, "slope_cm-1_per_GPa": 2.3, "kinetic_energy_and_motion": "O 83%"}, {"frequency_cm-1": 172, "symmetry": "Bu", "allowed_in": "infrared", "gruneisen_parameter": 1.29, "slope_cm-1_per_GPa": 2.4, "kinetic_energy_and_motion": "O 99%; turns SO₄ groups"}, {"frequency_cm-1": 174, "symmetry": "Ag", "allowed_in": "Raman", "gruneisen_parameter": 0.91, "slope_cm-1_per_GPa": 1.8, "kinetic_energy_and_motion": "O 54%, Bi 33%"}, {"frequency_cm-1": 230, "symmetry": "Au", "allowed_in": "infrared", "gruneisen_parameter": null, "slope_cm-1_per_GPa": null, "kinetic_energy_and_motion": "O 95%; stretches Bi–O"}, {"frequency_cm-1": 235, "symmetry": "Bg", "allowed_in": "Raman", "gruneisen_parameter": 1.63, "slope_cm-1_per_GPa": 4.2, "kinetic_energy_and_motion": "O 96%; turns SO₄ groups"}, {"frequency_cm-1": 261, "symmetry": "Bu", "allowed_in": "infrared", "gruneisen_parameter": 1.77, "slope_cm-1_per_GPa": 5.1, "kinetic_energy_and_motion": "O 95%; stretches Bi–O"}, {"frequency_cm-1": 274, "symmetry": "Ag", "allowed_in": "Raman", "gruneisen_parameter": 2.83, "slope_cm-1_per_GPa": 8.5, "kinetic_energy_and_motion": "O 99%; stretches Bi–O"}, {"frequency_cm-1": 302, "symmetry": "Bu", "allowed_in": "infrared", "gruneisen_parameter": null, "slope_cm-1_per_GPa": null, "kinetic_energy_and_motion": "O 99%; stretches Bi–O"}, {"frequency_cm-1": 307, "symmetry": "Bg", "allowed_in": "Raman", "gruneisen_parameter": 1.88, "slope_cm-1_per_GPa": 6.3, "kinetic_energy_and_motion": "O 96%; stretches Bi–O"}, {"frequency_cm-1": 342, "symmetry": "Au", "allowed_in": "infrared", "gruneisen_parameter": null, "slope_cm-1_per_GPa": null, "kinetic_energy_and_motion": "O 97%; stretches Bi–O"}, {"frequency_cm-1": 374, "symmetry": "Ag", "allowed_in": "Raman", "gruneisen_parameter": 0.66, "slope_cm-1_per_GPa": 2.7, "kinetic_energy_and_motion": "O 100%; stretches Bi–O"}, {"frequency_cm-1": 384, "symmetry": "Bg", "allowed_in": "Raman", "gruneisen_parameter": null, "slope_cm-1_per_GPa": null, "kinetic_energy_and_motion": "O 98%; stretches Bi–O"}, {"frequency_cm-1": 394, "symmetry": "Au", "allowed_in": "infrared", "gruneisen_parameter": 0.26, "slope_cm-1_per_GPa": 1.1, "kinetic_energy_and_motion": "O 98%; stretches Bi–O"}, {"frequency_cm-1": 415, "symmetry": "Ag", "allowed_in": "Raman", "gruneisen_parameter": null, "slope_cm-1_per_GPa": null, "kinetic_energy_and_motion": "O 100%; stretches Bi–O"}, {"frequency_cm-1": 442, "symmetry": "Au", "allowed_in": "infrared", "gruneisen_parameter": 0.33, "slope_cm-1_per_GPa": 1.6, "kinetic_energy_and_motion": "O 100%; bends SO₄ groups"}, {"frequency_cm-1": 445, "symmetry": "Bg", "allowed_in": "Raman", "gruneisen_parameter": null, "slope_cm-1_per_GPa": null, "kinetic_energy_and_motion": "O 97%; stretches Bi–O"}, {"frequency_cm-1": 446, "symmetry": "Bu", "allowed_in": "infrared", "gruneisen_parameter": null, "slope_cm-1_per_GPa": null, "kinetic_energy_and_motion": "O 93%; stretches Bi–O"}, {"frequency_cm-1": 460, "symmetry": "Ag", "allowed_in": "Raman", "gruneisen_parameter": 0.53, "slope_cm-1_per_GPa": 2.7, "kinetic_energy_and_motion": "O 99%; bends SO₄ groups"}, {"frequency_cm-1": 475, "symmetry": "Ag", "allowed_in": "Raman", "gruneisen_parameter": 0.41, "slope_cm-1_per_GPa": 2.2, "kinetic_energy_and_motion": "O 100%; bends SO₄ groups"}, {"frequency_cm-1": 505, "symmetry": "Au", "allowed_in": "infrared", "gruneisen_parameter": 0.68, "slope_cm-1_per_GPa": 3.8, "kinetic_energy_and_motion": "O 99%; bends SO₄ groups"}, {"frequency_cm-1": 576, "symmetry": "Au", "allowed_in": "infrared", "gruneisen_parameter": 0.03, "slope_cm-1_per_GPa": 0.2, "kinetic_energy_and_motion": "O 73%, S 27%; bends SO₄ groups"}, {"frequency_cm-1": 580, "symmetry": "Ag", "allowed_in": "Raman", "gruneisen_parameter": 0.11, "slope_cm-1_per_GPa": 0.7, "kinetic_energy_and_motion": "O 72%, S 28%; bends SO₄ groups"}, {"frequency_cm-1": 599, "symmetry": "Bu", "allowed_in": "infrared", "gruneisen_parameter": 0.2, "slope_cm-1_per_GPa": 1.3, "kinetic_energy_and_motion": "O 75%, S 25%; bends SO₄ groups"}, {"frequency_cm-1": 620, "symmetry": "Bg", "allowed_in": "Raman", "gruneisen_parameter": 0.38, "slope_cm-1_per_GPa": 2.6, "kinetic_energy_and_motion": "O 80%, S 20%; bends SO₄ groups"}, {"frequency_cm-1": 628, "symmetry": "Bg", "allowed_in": "Raman", "gruneisen_parameter": 0.22, "slope_cm-1_per_GPa": 1.5, "kinetic_energy_and_motion": "O 79%, S 21%; bends SO₄ groups"}, {"frequency_cm-1": 631, "symmetry": "Bu", "allowed_in": "infrared", "gruneisen_parameter": 0.27, "slope_cm-1_per_GPa": 1.9, "kinetic_energy_and_motion": "O 80%, S 20%; bends SO₄ groups"}, {"frequency_cm-1": 988, "symmetry": "Au", "allowed_in": "infrared", "gruneisen_parameter": 0.28, "slope_cm-1_per_GPa": 3.0, "kinetic_energy_and_motion": "O 100%; stretches S–O symmetrically"}, {"frequency_cm-1": 993, "symmetry": "Ag", "allowed_in": "Raman", "gruneisen_parameter": 0.32, "slope_cm-1_per_GPa": 3.5, "kinetic_energy_and_motion": "O 100%; stretches S–O symmetrically"}, {"frequency_cm-1": 1059, "symmetry": "Bu", "allowed_in": "infrared", "gruneisen_parameter": 0.48, "slope_cm-1_per_GPa": 5.6, "kinetic_energy_and_motion": "O 57%, S 43%; stretches S–O antisymmetrically"}, {"frequency_cm-1": 1065, "symmetry": "Ag", "allowed_in": "Raman", "gruneisen_parameter": 0.39, "slope_cm-1_per_GPa": 4.6, "kinetic_energy_and_motion": "O 58%, S 42%; stretches S–O antisymmetrically"}, {"frequency_cm-1": 1067, "symmetry": "Au", "allowed_in": "infrared", "gruneisen_parameter": 0.3, "slope_cm-1_per_GPa": 3.5, "kinetic_energy_and_motion": "O 57%, S 43%; stretches S–O antisymmetrically"}, {"frequency_cm-1": 1099, "symmetry": "Bg", "allowed_in": "Raman", "gruneisen_parameter": 0.26, "slope_cm-1_per_GPa": 3.1, "kinetic_energy_and_motion": "O 54%, S 46%; stretches S–O antisymmetrically"}, {"frequency_cm-1": 1111, "symmetry": "Bu", "allowed_in": "infrared", "gruneisen_parameter": 0.27, "slope_cm-1_per_GPa": 3.3, "kinetic_energy_and_motion": "O 55%, S 45%; stretches S–O antisymmetrically"}, {"frequency_cm-1": 1122, "symmetry": "Bg", "allowed_in": "Raman", "gruneisen_parameter": 0.52, "slope_cm-1_per_GPa": 6.4, "kinetic_energy_and_motion": "O 55%, S 45%; stretches S–O antisymmetrically"}], "bulk_modulus_GPa": 91, "percent_change_of_axes_for_1_percent_of_volume": {"a": 0.16, "b": 0.5, "c": 0.33}}, "ground_state": {"method": "r²SCAN", "program": "dft", "energy_above_hull_meV_per_atom": 0, "magnetic_order": "none"}, "notes_on_the_results": {"notes": ["The lines at 64, 79, 119, 137, 157, 230, 302, 342, 384, 415, 445 and 446 cm⁻¹ move too unevenly on the two sides to have a single slope. Squeezing and stretching give Grüneisen parameters of 3.12 and −0.31 at 64 cm⁻¹; 2.99 and 0.91 at 79 cm⁻¹; 2.71 and 1.03 at 119 cm⁻¹; 1.52 and 0.02 at 137 cm⁻¹; 2.76 and 0.83 at 157 cm⁻¹; 1.60 and 0.21 at 230 cm⁻¹; 1.80 and 0.95 at 302 cm⁻¹; 0.71 and 0.18 at 342 cm⁻¹; 0.71 and 0.30 at 384 cm⁻¹; 0.08 and −0.56 at 415 cm⁻¹; 0.21 and −0.27 at 445 cm⁻¹; 0.22 and −0.26 at 446 cm⁻¹. Any other figure for such a line is the mean of the two sides', and counts as no value.", "A separate calculation of its harmonic spectrum, by frozen waves, found no imaginary mode at its own wavevectors.", "The remaining notes are on the crystal's structure and ground state.", "Without spin–orbit coupling, a wide gap in r²SCAN of an oxide of Bi is typically within about 10% of the measured edge of absorption."]}, "run_times": {"this_property": ["r²SCAN relaxation in a fixed cell, 4 runs (18 atoms, 200 k-points): from 3 s (4 steps) to 4 s (6 steps) on one H100 GPU, summing to 15 s.", "r²SCAN relaxation in a fixed cell (18 atoms, 200 k-points, 6 steps): 20 s on 16 vCPUs (AMD EPYC).", "r²SCAN relaxation in a fixed cell, 4 runs (18 atoms, 200 k-points): from 10 s (3 steps) to 24 s (5 steps) on 16 vCPUs (AMD EPYC), summing to 72 s.", "r²SCAN DFPT Γ-point phonons with their ground state, 3 runs (18 atoms, 36 k-points): 18 to 25 s each on 16 vCPUs (AMD EPYC), summing to 68 s.", "Together these used 43 vCPU-minutes and 15 s of an H100."]}}